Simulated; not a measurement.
{"formula": "Pt3Au2In8", "space_group": "Cmmm", "property": "orbital make-up of the electronic states", "method": {"name": "r²SCAN, with Löwdin's projections of the states", "program": "our DFT code", "known_error": "In our tests on 61 crystals, our DFT code and VASP agreed within 0.05 eV on a centre and 1 point on a share nine times in ten, but another choice of orbitals often changes a share by 10 to 60% of itself, and typically moves a centre by 0.1 eV, or by 0.3 for an early metal's d and 0.7 for a metal's p."}, "notes": ["Our DFT code projects the states on free atoms' orbitals, made orthogonal by Löwdin's method, and our own script averages over energy, so counts and shares are approximate.", "A shell's centre is the mean energy of the middle 80% of its filled states, over all its element's atoms, and its marks are the means around their 10% and 90% points. Its count includes its share of the bonds, so a formally empty shell has one too.", "Energies are from the Fermi level, and states are counted down to −12 eV, or −17 for In 5s and In 5p. A shell may have gaps between its marks, so its centre is a mean and needn't be a level. Weight in a distant band can pull a mark far out, and the centre too.", "Densities of states are of both spins, and are converged to about 5%, except beside narrow peaks and in dips. Those at the Fermi level are averaged over about 0.1 eV, so beside a steep edge they take in its tail.", "The rest of the states lies in shells that aren't named, such as most elements' outer s, or in no orbital, as between the atoms. Most metals' empty p shells aren't projected on, so their neighbours' counts and shares take in part of that weight.", "These states are calculated without spin–orbit coupling, which would split Au 5d, In 5p and Pt 5d."], "values": {"filled_shells": {"Pt 5d": {"electrons_per_atom": 9.1, "centre_eV": -3.54, "lower_mark_eV": -5.3, "upper_mark_eV": -2.0}, "Au 5d": {"electrons_per_atom": 9.6, "centre_eV": -5.47, "lower_mark_eV": -6.5, "upper_mark_eV": -4.2}, "In 5s": {"electrons_per_atom": 1.1, "centre_eV": -6.1, "lower_mark_eV": -9.2, "upper_mark_eV": -1.4}, "In 5p": {"electrons_per_atom": 2.0, "centre_eV": -3.95, "lower_mark_eV": -8.0, "upper_mark_eV": -0.7}}, "states_at_the_fermi_level_per_eV_per_atom": 0.32, "mean_states_per_eV_per_atom_in_ranges_from_the_fermi_level": {"−1.5 to 0 eV": 0.33, "−0.3 to 0 eV": 0.34, "0 to 0.3 eV": 0.32, "0 to 1.5 eV": 0.32}, "shares_at_the_fermi_level_percent": {"In 5p": 51, "In 5s": 19, "Pt 5d": 18, "Au 5d": 4, "the rest": 9}, "states_at_the_fermi_level_per_eV_per_atom_of_its_element": {"Pt 5d": 0.25, "Au 5d": 0.078, "In 5s": 0.1, "In 5p": 0.27}}, "structure": {"cell": {"a": 9.245, "b": 13.057, "c": 4.607}, "sites": [["Pt", "2a", 0, 0, 0], ["Pt", "4h", 0.2536, 0, 0.5], ["Au", "4i", 0, 0.254, 0], ["In", "4j", 0, 0.1264, 0.5], ["In", "4j", 0, 0.3798, 0.5], ["In", "8p", 0.246, 0.3768, 0]], "relaxed_in": "r²SCAN", "starting_structure": "a calculated one from the Alexandria database"}, "ground_state": {"method": "r²SCAN", "program": "our DFT code", "energy_above_hull_meV_per_atom": 84, "magnetic_order": "none"}, "notes_on_the_results": {"notes": ["Within 1.5 eV of the Fermi level the density of states, per eV and atom and averaged over about 0.1 eV, is highest (0.40) at the upper end of that range. Within 1.5 eV of the Fermi level it is lowest (0.28) at +0.75 eV."]}, "run_times": {"this_property": ["Our DFT code, r²SCAN single point with density of states (13 atoms, 200 k-points, 1,134-point k-mesh for the density of states): 62 s on 16 vCPUs (Intel Xeon)."]}}